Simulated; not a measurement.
{"material": "amorphous SiO₂/largely crystalline HfO₂ with an oxide layer of 50% Rb and 50% Tb", "family": "dipole layers between amorphous silica and largely crystalline hafnia", "design": {"dopant": "Rb", "codopant": "Tb", "share": 50}, "added_cations_1e14_per_cm2": {"Rb": 3.63, "Tb": 3.63}, "method": "Learned potentials made this structure. NEP89 quenched the two films, and PET-MAD relaxed them, and then, with every mass set to 25 u, melted the middle of the stack at 5000 K, held it at 3200 K for 4.5 ps, cooled it to 1400 K in 9 ps and then to 100 K, and relaxed it. r²SCAN in our DFT code at 500 eV (PAW, Γ point, dipole correction) then relaxed it for up to 12 steps, towards 0.12 eV/Å. Atoms tagged 0 stayed where the potentials put them, and those tagged 2 moved as one body. The undoped stacks' and crystalline oxides' values were calculated beforehand in our DFT code, with the same PAW files. A threshold shift is the vacuum step of a blank, which is the same stack with a layer of HfO₂, less this stack's. The learned potential is poor for open 4f shells, so it melted Y in place of Tb, and only the DFT relaxation tells the two apart. There Tb is trivalent, with its 4f electrons held in the core, so their levels are left out of the gap.", "check_against_measurements": "This method missed its check: for six elements, differences between mean shifts were 0.32 V off, where 0.25 was allowed and predicting no change gives 0.44. That supports a large change's direction, and not its size. The other quantities are unchecked. No measured shift was compared for Rb. No measured shift was compared for Tb.", "limits": "There is no silicon channel, gate metal or fixed charge, and the layer was put at the interface by hand. The potentials have no explicit long-range electrostatics. PET-MAD's energies favour large dipoles more than r²SCAN's do, so it probably exaggerates differences between layers. The slab's free faces can set its gap. The melt's height is fixed by an assumed volume for each oxide, which the added thickness mostly repeats.", "note": "This is one small glass. Its step scatters from glass to glass by 0.6 to 1.2 V, depending on the layer, so only the mean of many is a prediction. A state's shares are as our DFT code divides it among the atoms, and another division would give other shares.", "caution": "Some of these results are doubtful; see the notes after them.", "zero_of_the_shifts": "The blank only adds HfO₂ to HfO₂, which should shift nothing, yet its vacuum step lies 0.26 ± 0.05 V from that of the stack with no layer, for an unknown cause. So the zero of these shifts is unsure by about that much, and those from the blank were mostly more negative than the measured ones.", "threshold_shift_of_all_cells_V": {"mean": -1.155, "standard_error": 0.095, "cells": 125, "mean_from_the_stack_with_no_layer": -0.887}, "r2SCAN": {"vacuum_step_hafnia_less_silica_eV": -0.175, "slab_gap_eV": 3.859, "highest_filled_state_shares": {"O": 0.95, "Si": 0.0, "Hf": 0.05, "Rb": 0.0, "Tb": 0.0}, "lowest_empty_state_shares": {"O": 0.61, "Si": 0.09, "Hf": 0.09, "Rb": 0.12, "Tb": 0.09}, "threshold_shift_V": -1.325, "largest_force_left_eV_per_angstrom": 0.12, "dopants": {"Rb": {"effective_coordination_number": 6.86, "oxygen_bond_angstrom": 2.992, "share_of_its_oxygens_on_Si": 0.54, "share_of_its_oxygens_on_Hf": 0.62}, "Tb": {"effective_coordination_number": 4.91, "oxygen_bond_angstrom": 2.275, "share_of_its_oxygens_on_Si": 0.29, "share_of_its_oxygens_on_Hf": 0.76}}, "Si_O_Si_bridges": 45, "oxygens_on_one_Si": 7, "O_O_bonds": 0}, "structure_from_the_learned_potentials": {"cell_angstrom": [10.5, 10.5, 29.0], "elements": "O Si O O O O Si O O O Si O O O Si O O Si O Si O Si O O O Si O Si Si O Si Si O O O O Si O O O O O Si O O O O O Si Si Si Si O O O O O O O O Si O O Si Si Si O O Si O Si O O Hf O Hf Hf Hf Hf O Hf O Hf Hf O O Hf O Hf O Hf O Hf O O Hf O O O Hf O Hf O O O O O O O O O O Hf O O O O O O O O O O O Hf Hf Hf O Hf O O Hf O O O O Hf O Hf O Hf O O O O Rb Rb Tb Tb O Tb O O O Rb O O Rb Tb O", "tags": "0101000010011010010001010111010000100011110111101101010110111110100100111122112212211212121122221111122122211221212221111222122111121211122221211111111111111111", "positions_angstrom": [[2.121, 7.28, 5.035], [6.642, 9.288, 9.591], [10.264, 1.556, 7.77], [5.274, 3.818, 13.006], [2.691, 8.242, 7.525], [8.355, 8.876, 6.59], [4.831, 10.38, 5.919], [0.05, 10.174, 5.809], [7.854, 6.857, 12.582], [6.27, 8.581, 8.158], [0.687, 0.964, 6.546], [0.958, 2.217, 12.354], [1.309, 2.264, 9.756], [10.127, 7.461, 5.406], [0.738, 1.32, 10.998], [0.096, 8.623, 7.822], [5.405, 4.219, 6.185], [4.808, 5.34, 9.905], [1.073, 3.748, 7.375], [0.381, 2.865, 8.529], [3.674, 9.359, 5.34], [8.914, 3.974, 10.57], [3.021, 3.514, 5.512], [7.478, 0.189, 9.535], [0.8, 4.905, 5.051], [4.302, 3.241, 11.842], [9.058, 8.72, 14.158], [5.417, 3.478, 14.598], [0.868, 6.426, 5.619], [5.693, 6.262, 10.935], [1.425, 3.586, 5.8], [3.498, 0.993, 8.142], [4.831, 1.484, 5.445], [4.603, 10.494, 7.511], [4.603, 1.643, 11.784], [6.742, 6.724, 6.428], [9.913, 8.779, 6.36], [4.023, 2.496, 7.744], [3.447, 0.641, 9.714], [1.068, 7.175, 9.641], [1.218, 8.459, 13.194], [8.103, 5.382, 10.391], [6.857, 8.356, 6.672], [3.245, 5.741, 9.925], [2.81, 7.866, 11.286], [9.729, 3.778, 9.186], [7.444, 8.135, 10.46], [1.055, 6.288, 7.238], [2.1, 6.544, 10.691], [7.297, 6.594, 11.088], [1.317, 7.613, 8.128], [2.07, 9.125, 12.025], [0.813, 2.128, 5.397], [9.707, 1.049, 10.625], [2.126, 0.716, 7.289], [6.339, 2.153, 14.918], [4.838, 3.818, 10.426], [6.137, 9.443, 5.676], [7.841, 2.734, 10.734], [3.452, 9.992, 12.288], [4.251, 0.239, 11.068], [9.968, 4.105, 11.806], [1.293, 5.722, 11.815], [5.452, 5.758, 6.798], [8.107, 1.102, 10.778], [3.242, 7.932, 6.007], [4.287, 6.706, 6.192], [5.405, 9.674, 10.623], [4.372, 2.923, 6.2], [5.309, 5.519, 8.405], [1.094, 4.004, 12.441], [1.258, 10.28, 11.189], [7.84, 4.316, 20.301], [6.158, 0.443, 16.05], [2.56, 3.394, 21.944], [4.31, 4.808, 22.43], [2.999, 3.104, 16.936], [9.541, 3.501, 19.666], [4.31, 10.055, 22.443], [6.064, 5.92, 22.149], [6.094, 8.539, 19.85], [9.559, 3.39, 21.948], [0.81, 4.805, 22.43], [2.717, 8.563, 19.836], [4.224, 4.944, 20.411], [2.56, 0.668, 22.147], [9.686, 8.799, 16.077], [4.309, 8.681, 23.915], [8.1, 0.198, 18.443], [7.806, 3.432, 23.902], [4.247, 0.729, 18.733], [9.558, 1.552, 19.067], [9.561, 2.139, 23.532], [2.559, 8.642, 21.96], [4.306, 3.436, 23.9], [0.811, 10.053, 22.443], [2.789, 9.714, 18.231], [4.396, 1.225, 16.745], [2.549, 1.874, 18.55], [0.206, 4.525, 16.054], [4.339, 9.935, 20.357], [7.812, 4.806, 22.433], [0.809, 6.24, 23.96], [6.012, 9.97, 18.161], [4.31, 0.997, 23.96], [6.057, 3.395, 21.946], [6.057, 8.643, 21.96], [0.783, 4.449, 20.158], [7.612, 7.419, 19.426], [0.81, 0.996, 23.961], [0.813, 3.434, 23.9], [10.299, 6.78, 15.68], [2.56, 7.387, 23.539], [6.7, 4.629, 17.989], [7.815, 6.239, 23.963], [9.56, 0.662, 22.152], [6.062, 0.668, 22.149], [1.506, 6.993, 19.432], [0.877, 4.625, 13.969], [1.149, 2.742, 16.157], [9.61, 9.256, 18.2], [9.561, 5.918, 22.145], [9.558, 8.639, 21.958], [4.31, 6.241, 23.959], [5.802, 3.957, 19.609], [7.808, 10.053, 22.445], [6.06, 2.144, 23.53], [9.448, 4.152, 17.754], [2.488, 5.208, 19.298], [0.54, 10.129, 16.128], [5.511, 2.059, 19.437], [2.561, 2.144, 23.529], [0.893, 9.649, 20.231], [2.559, 5.92, 22.144], [1.822, 4.9, 17.391], [4.065, 4.237, 18.168], [7.586, 3.661, 16.565], [7.81, 0.994, 23.965], [9.562, 7.386, 23.539], [0.81, 8.681, 23.915], [6.062, 7.389, 23.541], [4.411, 7.491, 19.379], [7.805, 8.68, 23.916], [7.715, 9.963, 20.275], [7.667, 0.423, 12.159], [9.429, 1.484, 14.212], [5.646, 6.844, 16.899], [9.722, 7.912, 19.9], [7.224, 9.064, 13.099], [5.836, 9.618, 14.642], [0.916, 0.364, 18.228], [3.892, 3.397, 15.14], [7.447, 1.767, 17.262], [8.99, 4.015, 15.213], [2.541, 0.724, 14.545], [6.216, 4.656, 15.338], [2.799, 3.779, 12.171], [3.548, 6.172, 13.826], [10.126, 6.821, 13.478], [7.983, 9.927, 16.416]]}, "structure_after_r2SCAN": {"cell_angstrom": [10.5, 10.5, 29.0], "elements": "O Si O O O O Si O O O Si O O O Si O O Si O Si O Si O O O Si O Si Si O Si Si O O O O Si O O O O O Si O O O O O Si Si Si Si O O O O O O O O Si O O Si Si Si O O Si O Si O O Hf O Hf Hf Hf Hf O Hf O Hf Hf O O Hf O Hf O Hf O Hf O O Hf O O O Hf O Hf O O O O O O O O O O Hf O O O O O O O O O O O Hf Hf Hf O Hf O O Hf O O O O Hf O Hf O Hf O O O O Rb Rb Tb Tb O Tb O O O Rb O O Rb Tb O", "tags": "0101000010011010010001010111010000100011110111101101010110111110100100111122112212211212121122221111122122211221212221111222122111121211122221211111111111111111", "positions_angstrom": [[2.121, 7.28, 5.035], [6.671, 9.302, 9.584], [10.264, 1.556, 7.77], [5.354, 3.838, 12.957], [2.691, 8.242, 7.525], [8.355, 8.876, 6.59], [4.831, 10.38, 5.919], [0.05, 10.174, 5.809], [7.881, 6.866, 12.57], [6.27, 8.581, 8.158], [0.687, 0.964, 6.546], [1.015, 2.244, 12.334], [1.331, 2.276, 9.737], [10.127, 7.461, 5.406], [0.775, 1.341, 10.993], [0.096, 8.623, 7.822], [5.405, 4.219, 6.185], [4.832, 5.352, 9.909], [1.073, 3.748, 7.375], [0.381, 2.865, 8.529], [3.674, 9.359, 5.34], [8.945, 3.992, 10.567], [3.021, 3.514, 5.512], [7.522, 0.197, 9.525], [0.8, 4.905, 5.051], [4.36, 3.258, 11.818], [9.13, 8.703, 14.128], [5.504, 3.526, 14.554], [0.868, 6.426, 5.619], [5.725, 6.28, 10.92], [1.425, 3.586, 5.8], [3.498, 0.993, 8.142], [4.831, 1.484, 5.445], [4.603, 10.494, 7.511], [4.646, 1.657, 11.758], [6.742, 6.724, 6.428], [9.913, 8.779, 6.36], [4.023, 2.496, 7.744], [3.45, 0.643, 9.71], [1.078, 7.167, 9.636], [1.284, 8.437, 13.174], [8.138, 5.401, 10.381], [6.857, 8.356, 6.672], [3.273, 5.755, 9.925], [2.845, 7.912, 11.224], [9.735, 3.788, 9.169], [7.475, 8.143, 10.441], [1.055, 6.288, 7.238], [2.135, 6.569, 10.686], [7.327, 6.608, 11.08], [1.317, 7.613, 8.128], [2.109, 9.141, 12.01], [0.813, 2.128, 5.397], [9.743, 1.078, 10.622], [2.126, 0.716, 7.289], [6.431, 2.211, 14.897], [4.889, 3.826, 10.399], [6.137, 9.443, 5.676], [7.872, 2.751, 10.725], [3.487, 10.01, 12.274], [4.279, 0.254, 11.055], [10.023, 4.13, 11.778], [1.35, 5.738, 11.813], [5.452, 5.758, 6.798], [8.142, 1.12, 10.771], [3.242, 7.932, 6.007], [4.287, 6.706, 6.192], [5.428, 9.698, 10.59], [4.372, 2.923, 6.2], [5.309, 5.519, 8.405], [1.158, 4.019, 12.422], [1.283, 10.3, 11.192], [7.944, 4.333, 20.234], [6.251, 0.481, 16.028], [2.668, 3.403, 21.887], [4.419, 4.817, 22.373], [3.09, 3.123, 16.908], [9.641, 3.517, 19.634], [4.418, 10.065, 22.386], [6.173, 5.929, 22.092], [6.205, 8.568, 19.798], [9.667, 3.4, 21.891], [0.918, 4.815, 22.373], [2.83, 8.594, 19.777], [4.324, 4.946, 20.352], [2.668, 0.677, 22.09], [9.783, 8.817, 16.05], [4.417, 8.691, 23.858], [8.21, 0.222, 18.392], [7.914, 3.442, 23.845], [4.356, 0.755, 18.687], [9.647, 1.575, 19.03], [9.669, 2.149, 23.474], [2.668, 8.651, 21.903], [4.415, 3.445, 23.843], [0.92, 10.063, 22.386], [2.9, 9.744, 18.166], [4.487, 1.265, 16.698], [2.67, 1.916, 18.529], [0.287, 4.516, 16.048], [4.444, 9.965, 20.3], [7.92, 4.815, 22.376], [0.918, 6.249, 23.903], [6.11, 10.008, 18.093], [4.419, 1.006, 23.903], [6.166, 3.405, 21.889], [6.166, 8.653, 21.903], [0.872, 4.483, 20.098], [7.718, 7.468, 19.333], [0.919, 1.005, 23.904], [0.921, 3.444, 23.843], [10.392, 6.791, 15.659], [2.669, 7.396, 23.482], [6.798, 4.659, 17.924], [7.924, 6.249, 23.906], [9.668, 0.672, 22.095], [6.171, 0.678, 22.092], [1.623, 7.02, 19.373], [0.96, 4.614, 13.954], [1.222, 2.73, 16.153], [9.717, 9.283, 18.14], [9.67, 5.927, 22.088], [9.667, 8.649, 21.901], [4.418, 6.25, 23.902], [5.909, 3.988, 19.548], [7.917, 10.063, 22.388], [6.169, 2.153, 23.473], [9.529, 4.148, 17.703], [2.594, 5.228, 19.251], [0.634, 10.142, 16.057], [5.634, 2.09, 19.357], [2.669, 2.154, 23.472], [1.001, 9.665, 20.161], [2.667, 5.93, 22.087], [1.914, 4.92, 17.344], [4.168, 4.288, 18.091], [7.669, 3.687, 16.504], [7.919, 1.004, 23.908], [9.67, 7.396, 23.482], [0.919, 8.691, 23.858], [6.17, 7.398, 23.484], [4.526, 7.526, 19.326], [7.914, 8.689, 23.859], [7.81, 9.999, 20.216], [7.702, 0.447, 12.151], [9.523, 1.508, 14.211], [5.772, 6.904, 16.846], [9.861, 7.914, 19.847], [7.287, 9.074, 13.104], [5.897, 9.636, 14.644], [1.017, 0.409, 18.162], [3.981, 3.426, 15.096], [7.556, 1.796, 17.21], [9.072, 4.073, 15.154], [2.662, 0.707, 14.561], [6.302, 4.719, 15.268], [2.859, 3.795, 12.133], [3.488, 6.169, 13.96], [10.165, 6.793, 13.468], [8.095, 9.971, 16.351]]}, "notes_on_the_results": {"known_limit": "Where our DFT code holds a lanthanide's 4f shell in the core, it uses pslibrary's PAW files with an added f projector. That projector was set by agreement with VASP, so a repeat in VASP isn't wholly independent. "}, "run_times": ["melt and quench of 2 cells with the learned potential PET-MAD, 64 runs (160 atoms): 2,003 to 4,885 s each on 4 vCPUs (AMD EPYC, Intel Xeon).", "r²SCAN relaxation in our DFT code, 125 runs (160 atoms): 117 to 984 s each on 16 vCPUs (AMD EPYC, Intel Xeon).", "HSE06 single point in our DFT code, 4 runs (160 atoms): 508 to 634 s each on 16 vCPUs (AMD EPYC)."]}